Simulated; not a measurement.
{"formula": "Ca2ZrRuO6", "space_group": "P2_1/c", "property": "band gap", "method": {"name": "HSE06, without phonons or spin–orbit coupling", "program": "dft", "known_error": "In our one test on a magnet of a 4d or 5d metal HSE06's gap was about 2 eV wider than the measured one, and in 44 magnetic insulators of 3d metals it missed by 0.7 eV on average."}, "notes": ["The least direct gap is taken within one spin.", "HSE06's band edges were sought on its k-mesh, at points where the ground state's bands lie at or near their edges, and where its own levels pointed to a narrower gap. So a place that symmetry doesn't fix is usually taken from those bands, and is only rough.", "Coordinates of k are in the reciprocal axes of the conventional cell.", "The remaining notes are on the crystal's structure and ground state.", "Without a U, r²SCAN can turn an insulating oxide or halide with moments into a metal.", "r²SCAN can give a metal moments that are too large, or that the real one lacks, and can choose the wrong order."], "caution": "Some of these results are doubtful; see the notes after them.", "values": {"band_gap_eV": 1.38, "gap_type": "indirect", "valence_top_at": "zone-boundary point k = (0.5, 0.5, 0)", "conduction_bottom_at": "Γ", "least_direct_gap_eV": 1.85, "least_direct_gap_at": "near k = (0.17, 0.29, 0.03)"}, "structure": {"cell": {"a": 5.487, "b": 5.652, "c": 9.482, "beta": 124.36}, "sites": [["Ca", "4e", 0.2682, 0.0554, 0.7527], ["Zr", "2a", 0, 0, 0], ["Ru", "2d", 0.5, 0, 0.5], ["O", "4e", 0.1595, 0.029, 0.2572], ["O", "4e", 0.2564, 0.6982, 0.0492], ["O", "4e", 0.3543, 0.2066, 0.0509]], "relaxed_in": "r²SCAN", "starting_structure": "a calculated one from the Alexandria database"}, "ground_state": {"method": "r²SCAN", "program": "dft", "energy_above_hull_meV_per_atom": 21, "band_gap_eV": 0.0, "magnetic_order": "ferromagnetic"}, "notes_on_the_results": {"notes": ["Both edges belong to the minority spin.", "HSE06 can hold up moments and open a false gap in a compound of a 4d or 5d metal that is really a metal, as many ruthenates and molybdates are.", "The structure was relaxed as a metal's, since r²SCAN leaves it no gap.", "The remaining notes are on the crystal's structure and ground state.", "The ground state leaves out spin–orbit coupling, which is strong on Ru, and can change or remove the moments, and with them the order and any gap."]}, "run_times": {"this_property": ["HSE06 single point with band energies (20 atoms, 75 k-points, bands at 10 k-points, spin-polarised): 3.2 min on 16 vCPUs (AMD EPYC)."]}}